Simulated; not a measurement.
{"formula": "BaCdV2O7", "space_group": "Pnma", "property": "refractive index and optical absorption", "method": {"name": "r²SCAN by independent particles, moved to HSE06's gap, without excitons, local fields, phonons or spin–orbit coupling", "program": "dft", "known_error": "In our tests on 54 crystals with direct gaps over 1.2 eV, it missed the refractive index measured below the gap by 3% on average, while Abbe numbers were about a quarter too high, and absorption near the edge was often only half the measured."}, "notes": ["The onsets share the error of HSE06's gap. In our tests on 35 oxides of early transition metals to which it gave over 4 eV, HSE06's gap was always wider than the measured one, mostly an edge of absorption, by 1.0 eV on average.", "The remaining notes are on the crystal's structure and ground state.", "In our tests on thirteen oxides of pentavalent V, the gap in r²SCAN was from 13% narrower than the measured one to 30% wider, and more often wider."], "values": {"refractive_index_at_long_wavelengths": 1.99, "electronic_permittivity": 3.95, "refractive_index_at_589_nm": 2.04, "refractive_index_at_589_nm_by_polarisation": {"along a": 2.05, "along b": 2.06, "along c": 2.01}, "birefringence_at_long_wavelengths": 0.04, "birefringence_at_589_nm": 0.048, "abbe_number": 27, "onset_of_direct_absorption_at_1_per_μm_eV": 4.74, "onset_above_band_gap_eV": 0.02, "onset_of_direct_absorption_at_10_per_μm_eV": 5.05, "direct_absorption_at_589_nm_per_μm": 0, "efficiency_of_an_ideal_solar_cell_0.5_μm_thick_by_direct_absorption_percent": 0.0}, "structure": {"cell": {"a": 15.404, "b": 5.699, "c": 7.437}, "sites": [["Ba", "4c", 0.2133, 0.25, 0.1425], ["Cd", "4c", 0.4489, 0.25, 0.3823], ["V", "4c", 0.1413, 0.25, 0.6656], ["V", "4c", 0.44, 0.25, 0.8022], ["O", "4c", 0.0354, 0.25, 0.5607], ["O", "4c", 0.2231, 0.25, 0.5214], ["O", "4c", 0.3492, 0.25, 0.9178], ["O", "8d", 0.0578, 0.5108, 0.1615], ["O", "8d", 0.1509, 0.0111, 0.8005]], "relaxed_in": "r²SCAN", "starting_structure": "a calculated one from the Materials Project"}, "ground_state": {"method": "r²SCAN", "program": "dft", "energy_above_hull_meV_per_atom": 2, "magnetic_order": "none"}, "notes_on_the_results": {"notes": ["Every transition is moved up by 1.20 eV, which makes the least direct gap 4.72 eV, as in HSE06. That is also its band gap.", "The transition across r²SCAN's least direct gap, at Γ, is weak: its Kane energy 2|p|²/m is 0.22 eV, as a mean over polarisations (0.00 along a, 0.65 along b and 0.00 along c). That is summed over the 2 transitions within about 0.03 eV of the lowest. The first transition at that point whose mean Kane energy is 1 eV or more lies 0.36 eV higher.", "Some polarisation reaches 1 per μm at 4.72 eV, and at 5.00 eV all of them do, a spread of 0.28 eV. By axis, it is first reached at 4.99 eV along a, 4.72 eV along b and 5.00 eV along c.", "Up to 12 eV, the mean ε₂, smoothed by 0.1 eV, has peaks of 5.2 at 5.9 eV and 5.7 at 8.7 eV."]}, "run_times": {"this_property": ["HSE06 single point with band energies (44 atoms, 8 k-points, bands at 4 k-points): 26 s on 16 vCPUs (AMD EPYC).", "r²SCAN single point with independent-particle optics (44 atoms, 24 k-points, 12-point k-mesh for the optics, 393 bands, k·p interpolation between the k-points): 5.6 min on 4 vCPUs (Intel Xeon).", "r²SCAN single point with independent-particle optics (44 atoms, 24 k-points, 1 k-point for the optics, 138 empty bands): 18 s on 16 vCPUs (AMD EPYC).", "Together these used 34 vCPU-minutes."]}}